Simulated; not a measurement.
{"formula": "V4WRh5", "space_group": "Pmmm", "property": "magnetic moments under pressure", "method": {"name": "r²SCAN, from cells of slightly less and more volume with the shape and atoms relaxed, at 0 K", "program": "dft", "known_error": "In our tests of r²SCAN on three strongly magnetic metals, the net moment's fall with pressure was within 12% of the measured one in two of them, but three times too small in YFe₂, and in 29 crystals whose d ln m/d ln V was 1 or more, another meta-GGA found no magnetic order in half, and typically differed by a factor of two in the rest."}, "notes": ["The values leave out spin–orbit coupling."], "caution": "The crystal's structure or ground state is in some doubt; see the notes after the results.", "values": {"log_moment_slope_with_log_volume": 10.7, "hydrostatic_bulk_modulus_GPa": 242}, "structure": {"cell": {"a": 2.722, "b": 3.7, "c": 13.628}, "sites": [["V", "2q", 0, 0, 0.2029], ["V", "2q", 0, 0, 0.4013], ["W", "1a", 0, 0, 0], ["Rh", "1h", 0.5, 0.5, 0.5], ["Rh", "2t", 0.5, 0.5, 0.1026], ["Rh", "2t", 0.5, 0.5, 0.3009]], "relaxed_in": "r²SCAN", "starting_structure": "a calculated one from the Alexandria database"}, "ground_state": {"method": "r²SCAN", "program": "dft", "energy_above_hull_meV_per_atom": 51, "magnetic_order": "antiferromagnetic"}, "notes_on_the_results": {"notes": ["With 2% less and more volume (steps of 0.02 in ln V), and the shape and atoms relaxed, in the same magnetic order, the pressure changes by +5.09 and −4.58 GPa, which is a bulk modulus of 242 GPa. Each 1% of volume changes a by 0.33%, b by 0.27% and c by 0.40%.", "The integral of the spin density's size, which is 0.27 μB per atom, changes by −21.43% when squeezed and by +21.44% when stretched, so d ln m/d ln V is 10.72.", "The remaining notes are on the crystal's structure and ground state.", "DFT often gives a metal weak moments that the real one lacks, so this one's may not be real."]}, "run_times": {"this_property": ["r²SCAN relaxation in a fixed cell, 8 runs (20 atoms, 315 k-points, spin-polarised): from 34 s (2 steps) to 3.2 min (4 steps) on 16 vCPUs, summing to 15 min."]}}